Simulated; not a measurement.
{"formula": "KNaFe2Cl6", "space_group": "C2/c", "property": "relaxed structure and formation energy", "method": {"name": "r²SCAN+U+rVV10 (U = 2.5 eV on Fe)", "program": "dft", "known_error": "On oxides and halides with a U in our tests, it missed measured formation enthalpies by 0.03 eV per atom and volumes by 2% on average. Its competing phases and elements may have used any of our builds. Put on one zero, their energies agreed within 0.13 meV per atom in nine of ten, but about one magnetic run in fifty ended in another state."}, "notes": ["A learned potential took the relaxation's first steps, and DFT finished it. No distortion of lower symmetry was looked for, except any that an order of spins or orbitals brings, so the crystal may be unstable against one.", "The hull is built from a list of measured and predicted phases of these elements, in the same method. Most of those were relaxed by a learned potential and then loosely by DFT, which in a few left the potential's cell as it was.", "The energies of the metals with a U, and of O₂, F₂ and Cl₂, each have a shift that is fitted to measured formation enthalpies.", "A label such as Cl1 counts that element's sites, in the structure's order.", "The formation energy is relative to bcc K, bcc Na, Fe's fitted energy and Cl₂'s fitted energy.", "Our list of phases has no other structure of this formula, so none was compared.", "In our tests on five chlorides and bromides, the gap in r²SCAN with a U was up to 1.5 eV too narrow.", "r²SCAN+U+rVV10 can choose the wrong magnetic order, or give one to a crystal that really has none."], "caution": "Some of these results are doubtful; see the notes after them.", "values": {"formation_energy_eV_per_atom": -1.565, "energy_above_hull_meV_per_atom": 54, "band_gap_eV": 3.09, "gap_is_direct": false, "least_direct_gap_eV": 3.11, "density_g_per_cm3": 2.5, "volume_Å3_per_atom": 25.64, "magnetic_order": "antiferromagnetic", "kind_of_order_is_decided_in_this_method": true, "net_moment_μB_per_formula_unit": 0.0, "dimensions_of_bonding": 3, "is_polar": false, "nearest_neighbours_Å": {"Fe–Cl": 2.27, "Na–Cl": 2.74, "K–Cl": 3.16}, "neighbours": {"K": "8 Cl (4 at 3.16, 2 at 3.21 and 2 at 3.29 Å)", "Na": "6 Cl (4 at 2.74 and 2 at 2.79 Å) [NaCl₆ octahedron, angles 82 to 115°]", "Fe": "4 Cl (2 at 2.27, 1 at 2.39 and 1 at 2.42 Å) [FeCl₄ tetrahedron, angles 98 to 122°]", "Cl1": "1 Fe at 2.27 Å, 2 Na at 2.74 and 2.79 Å and 1 K at 3.16 Å", "Cl2": "2 Fe at 2.39 and 2.42 Å (121° apart) and 2 K at 3.21 and 3.29 Å", "Cl3": "1 Fe at 2.27 Å, 1 Na at 2.74 Å and 1 K at 3.16 Å"}, "lowest_mixture_of_other_formulas": [{"formula": "KFeCl3", "space_group": "Pnma", "share_of_atoms": 0.5, "formation_energy_eV_per_atom": -1.671, "structure_is_from": "the Materials Project"}, {"formula": "FeCl2", "space_group": "C2/m", "share_of_atoms": 0.3, "formation_energy_eV_per_atom": -1.217, "structure_is_from": "the Materials Project"}, {"formula": "NaCl", "space_group": "Fm-3m", "share_of_atoms": 0.2, "formation_energy_eV_per_atom": -2.091, "structure_is_from": "the Materials Project"}], "energy_above_that_mixture_meV_per_atom": 54}, "structure": {"cell": {"a": 13.348, "b": 11.186, "c": 7.035, "beta": 102.44}, "sites": [["K", "4e", 0, 0.1718, 0.25], ["Na", "4e", 0, 0.5901, 0.25], ["Fe", "8f", 0.2217, 0.1022, 0.7371], ["Cl", "8f", 0.1076, 0.4021, 0.1276], ["Cl", "8f", 0.1417, 0.0401, -0.0009], ["Cl", "8f", 0.1464, 0.278, 0.6249]], "relaxed_in": "r²SCAN+U+rVV10 (U = 2.5 eV on Fe)", "before_relaxation": {"source": "a calculated one from the Alexandria database", "space_group": "C2/c", "cell": {"a": 13.382, "b": 12.061, "c": 7.21, "beta": 105.74}, "sites": [["K", "4e", 0, 0.1882, 0.25], ["Na", "4e", 0, 0.5929, 0.25], ["Fe", "8f", 0.2118, 0.0909, 0.768], ["Cl", "8f", 0.112, 0.4117, 0.1422], ["Cl", "8f", 0.1407, 0.033, 0.0156], ["Cl", "8f", 0.1423, 0.2572, 0.6607]]}}, "notes_on_the_results": {"notes": ["Through its 6 Cl, Na shares edges with 2 Na, and corners with 6 Fe. Through its 4 Cl, Fe shares corners with 3 Na and 2 Fe (Fe–Cl–Fe 121°). That count leaves out K.", "Occupations of the d shells' natural orbitals, out of 1 for each spin, with U = 2.5 eV on Fe: Fe, majority 1.00 × 3, 0.99 × 2 and minority 0.99, 0.10 × 2, 0.06, 0.04.", "The electrons with a U may settle in several states, and this is the lowest that a search found in this cell.", "The band gap is indirect, from Γ to the zone-boundary point k = (1, 0, 0). The least direct gap lies at the zone-boundary point k = (1, 0, 0). Here k is in the reciprocal axes of the conventional cell."]}, "run_times": {"relaxation_and_ground_state": ["The learned potential PET-OMat, first guess at the structure, which DFT may not use (20 atoms): 9 s on 4 vCPUs (Intel Xeon).", "r²SCAN+U+rVV10 single point, 19 runs (spin-polarised): from 9 s (20 atoms, 24 k-points) to 76 s (20 atoms, 90 k-points) on 16 vCPUs, summing to 8.2 min.", "r²SCAN+U+rVV10 single point, 6 runs (20 atoms, 12 k-points, light settings): from 17 s to 52 s (spin-polarised) on 4 vCPUs (Intel Xeon), summing to 3.3 min.", "r²SCAN+U+rVV10 search for the lowest filling of the orbitals, 2 runs (20 atoms, 9 k-points, spin-polarised, light settings): 2.5 to 8.2 min each on 4 vCPUs (Intel Xeon).", "r²SCAN+U+rVV10 relaxation, 2 runs (20 atoms, 24 k-points, spin-polarised): 24 s (2 steps) and 67 s (7 steps) on 16 vCPUs (Intel Xeon).", "r²SCAN+U+rVV10 single point with band energies, 2 runs (20 atoms, 90 k-points, spin-polarised): 96 s (bands at 67 k-points) and 1.7 min (bands at 44 k-points) on 16 vCPUs (Intel Xeon).", "Together these used 4.4 vCPU-hours."]}}